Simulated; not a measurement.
{"formula": "Mn2VSe3", "space_group": "P2_1/m", "property": "orbital make-up of the electronic states", "method": {"name": "r²SCAN+rVV10, with Löwdin's projections of the states", "program": "our DFT code", "known_error": "In our tests on 61 crystals, our DFT code and VASP agreed within 0.05 eV on a centre and 1 point on a share nine times in ten, but another choice of orbitals often changes a share by 10 to 60% of itself, and typically moves a centre by 0.1 eV, or by 0.3 for an early metal's d and 0.7 for a metal's p."}, "notes": ["Our DFT code projects the states on free atoms' orbitals, made orthogonal by Löwdin's method, and our own script averages over energy, so counts and shares are approximate.", "A shell's centre is the mean energy of the middle 80% of its filled states, over all its element's atoms, and its marks are the means around their 10% and 90% points. Its count includes its share of the bonds, so a formally empty shell has one too.", "Energies are from the Fermi level, and states are counted down to −12 eV, or −17 for V 3d and Se 4p. A shell may have gaps between its marks, so its centre is a mean and needn't be a level. Weight in a distant band can pull a mark far out, and the centre too.", "Densities of states are of both spins, and are converged to about 5%, except beside narrow peaks and in dips. Those at the Fermi level are averaged over about 0.1 eV, so beside a steep edge they take in its tail.", "The rest of the states lies in shells that aren't named, such as most elements' outer s, or in no orbital, as between the atoms. Most metals' empty p shells aren't projected on, so their neighbours' counts and shares take in part of that weight.", "These states are calculated without spin–orbit coupling, which would split Se 4p.", "The remaining notes are on the crystal's structure and ground state.", "Without a U, r²SCAN+rVV10 can turn an insulating sulfide or selenide with moments into a metal, as r²SCAN did GaV₄S₈ in our tests, though most such metals had no gap in HSE06 either.", "r²SCAN+rVV10 can give a metal moments that are too large, or that the real one lacks, and can choose the wrong order.", "r²SCAN's large moments on Mn made several metals' volumes over 5% too large in our tests."], "caution": "The crystal's structure or ground state is in some doubt; see the notes after the results.", "values": {"filled_shells": {"Mn 3d": {"electrons_per_atom": 5.4, "centre_eV": -3.0, "lower_mark_eV": -4.6, "upper_mark_eV": -1.1}, "V 3d": {"electrons_per_atom": 3.8, "centre_eV": -1.55, "lower_mark_eV": -4.3, "upper_mark_eV": -0.3}, "Se 4p": {"electrons_per_atom": 4.8, "centre_eV": -3.28, "lower_mark_eV": -5.2, "upper_mark_eV": -1.0}}, "states_at_the_fermi_level_per_eV_per_atom": 0.26, "mean_states_per_eV_per_atom_in_ranges_from_the_fermi_level": {"−1.5 to 0 eV": 0.71, "−0.3 to 0 eV": 0.4, "0 to 0.3 eV": 0.22, "0 to 1.5 eV": 0.17}, "shares_at_the_fermi_level_percent": {"V 3d": 44, "Mn 3d": 27, "Se 4p": 21, "the rest": 8}, "states_at_the_fermi_level_per_eV_per_atom_of_its_element": {"Mn 3d": 0.21, "V 3d": 0.69, "Se 4p": 0.11}}, "structure": {"cell": {"a": 6.936, "b": 3.806, "c": 9.792, "beta": 97.55}, "sites": [["Mn", "2e", 0.0941, 0.25, 0.4139], ["Mn", "2e", 0.6259, 0.25, 0.0778], ["V", "2e", 0.1806, 0.25, 0.7092], ["Se", "2e", 0.5386, 0.25, 0.8206], ["Se", "2e", 0.7234, 0.25, 0.4637], ["Se", "2e", 0.9781, 0.25, 0.1637]], "relaxed_in": "r²SCAN+rVV10", "starting_structure": "a calculated one from the Alexandria database"}, "ground_state": {"method": "r²SCAN+rVV10", "program": "our DFT code", "energy_above_hull_meV_per_atom": 184, "magnetic_order": "antiferromagnetic"}, "notes_on_the_results": {"notes": ["Within 1.5 eV of the Fermi level the density of states, per eV and atom and averaged over about 0.1 eV, is highest (1.00) at −0.95 eV. Within 1.5 eV of the Fermi level it is lowest (0.069) at +0.80 eV.", "The remaining notes are on the crystal's structure and ground state.", "The crystal's relaxation moved far from the starting structure."]}, "run_times": {"this_property": ["Our DFT code, r²SCAN+rVV10 single point with density of states (24 atoms, 135 k-points, 680-point k-mesh for the density of states, spin-polarised): 3.5 min on 16 vCPUs (AMD EPYC)."]}}